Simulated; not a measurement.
{"formula": "KPuSnS3", "space_group": "P2_1/m", "property": "one free layer's structure and bands, and the energy to peel it off the crystal", "method": {"name": "r²SCAN+rVV10, with HSE06 for the gap that is marked so", "program": "dft", "known_error": "Layers with moments or a Hubbard U are all but untested against measurement, and in our tests of r²SCAN+rVV10 on others its exfoliation energies lay within the wide scatter of measurements for three crystals and 35% under the one measurement for a fourth, the gaps of 11 monolayers were on average a fifth narrower than tunnelling spectra give on a substrate (which itself narrows them), and the ionisation energies of three dichalcogenides were within 0.15 eV of the usual values on a substrate, so that with the narrow gaps their affinities came out 0.4 to 0.6 eV too large, while wide-gap BN's ionisation energy was 1.5 eV too small. Those tests were all without HSE06."}, "notes": ["Energies are for each Å² that the layer has in the crystal.", "The f electrons may fill other orbitals in each run in HSE06 or with spin–orbit coupling, which isn't checked, so those gaps are less sure.", "The layer's other figures leave out spin–orbit coupling.", "The free layer keeps the order of spins that it has within the crystal, and no other was tried.", "The layer was relaxed with about 14 Å of vacuum between its images, keeping its symmetry, and wasn't tested for distortions or unstable vibrations. Its cell is converged to about 0.3% by its stress, with any steps made between relaxations in fixed cells.", "The space group and the ground state are the bulk crystal's, as are the sizes of the errors in the later notes, though their warnings about the method hold for the layer too.", "The remaining notes are on the crystal's structure and ground state.", "A partly filled 5f shell has several states in r²SCAN, and a calculation can end in one that is up to 0.1 eV per atom above the lowest, with another gap and another ranking of the magnetic orders.", "r²SCAN puts the filled 5f levels of plutonium too high and the empty ones too low, so the real gap may be much wider than r²SCAN's.", "With spin–orbit coupling a gap in r²SCAN+rVV10 is usually too narrow, so it needn't be nearer the real one than the gap without.", "r²SCAN+rVV10 can choose the wrong magnetic order, or give one to a crystal that really has none."], "caution": "Some of these results are doubtful; see the notes after them.", "values": {"exfoliation_energy_meV_per_Å2": null, "layer_band_gap_eV": null, "layer_spacing_in_the_crystal_Å": 11.0, "shortest_contact_between_layers_Å": 3.41}, "structure": {"free_layer": {"layer_group_in_its_standard_setting": "p2_1/m11", "cell": {"a": 4.025, "b": 7.642, "gamma": 90.0}, "columns": ["element", "x", "y", "height_Å", "moment_within_its_sphere_μB"], "atoms": [["K", 0.25, 0.9997, -1.978, 0.0], ["K", 0.75, 0.0004, 1.978, 0.0], ["Pu", 0.25, 0.5037, -1.72, 4.71], ["Pu", 0.75, 0.4963, 1.72, 4.71], ["Sn", 0.75, 0.4964, -4.997, 0.0], ["Sn", 0.25, 0.5036, 4.997, 0.0], ["S", 0.25, 0.6861, -4.125, -0.02], ["S", 0.75, 0.3018, -2.902, -0.04], ["S", 0.75, 0.7101, -0.577, -0.06], ["S", 0.25, 0.2899, 0.577, -0.06], ["S", 0.25, 0.6982, 2.902, -0.04], ["S", 0.75, 0.3139, 4.125, -0.02]], "relaxed_in": "r²SCAN+rVV10"}, "bulk_crystal": {"cell": {"a": 7.913, "b": 4.08, "c": 11.467, "beta": 106.42}, "sites": [["K", "2e", 0.1953, 0.25, 0.2336], ["Pu", "2e", 0.6331, 0.25, 0.1495], ["Sn", "2e", 0.176, 0.25, 0.5601], ["S", "2e", 0.1144, 0.25, 0.7667], ["S", "2e", 0.609, 0.25, 0.3893], ["S", "2e", 0.6175, 0.25, 0.9061]], "relaxed_in": "r²SCAN+rVV10", "starting_structure": "a calculated one from the Alexandria database"}}, "ground_state": {"method": "r²SCAN+rVV10", "program": "dft", "energy_above_hull_meV_per_atom": 63, "magnetic_order": "ferromagnetic", "kind_of_order_is_decided_in_this_method": false}, "notes_on_the_results": {"notes": ["As the free layer relaxes it breaks or forms bonds (K–S goes from 5.03 to 3.38 Å), so it's no longer the crystal's layer. So the relaxed layer's figures are unreliable, and none is given as a value. Its structure is given as its runs left it.", "The layer changes its shape when it's freed, with atoms moving by up to 1.1 Å.", "The layer's gap comes out indirect, with its valence top at Γ and its conduction bottom at S, but by under 0.1 eV, too little for the method to settle.", "In HSE06, by the DFT code, at the same positions and without spin–orbit coupling, the layer's gap is 2.11 eV. The crystal's gap in HSE06 is 1.75 eV.", "In the DFT code's r²SCAN+rVV10, the layer's gap is 0.59 eV with spin–orbit coupling and 0.60 eV without. The gaps alone don't show whether it has inverted the bands. The run with the coupling was started with the spins along the layer's normal.", "The shortest contact between the crystal's layers is Sn–Sn, which may be partly a chemical bond, unlike those in the van der Waals crystals of our tests.", "The remaining notes are on the crystal's structure and ground state.", "The ground state's moments on plutonium are the spins alone, without the orbital moments that spin–orbit coupling brings. The real moments on plutonium, and their order, may be quite different, or they may vanish.", "The magnetic order is undecided, since the lowest states are too close to rank with confidence."]}, "run_times": {"this_property": ["r²SCAN+rVV10 single point, 13 runs (12 atoms, spin-polarised): from 48 s (128 k-points) to 7.2 min (32 k-points, cell with vacuum) on 16 vCPUs (Intel Xeon), summing to 29 min.", "r²SCAN+rVV10 relaxation in a fixed cell, 7 runs (12 atoms, 32 k-points, spin-polarised, cell with vacuum): from 4.5 min (3 steps) to 17 min (26 steps) on 16 vCPUs (Intel Xeon), summing to 72 min.", "r²SCAN+rVV10 relaxation in a fixed cell, with its SCF unconverged, 2 runs (12 atoms, 32 k-points, spin-polarised, cell with vacuum): 4.0 to 5.3 min each on 16 vCPUs (Intel Xeon).", "r²SCAN+rVV10 single point with band energies, 5 runs (12 atoms, spin-polarised, cell with vacuum): from 90 s (18 k-points, bands at 13 k-points) to 11 min (32 k-points, bands at 82 k-points) on 16 vCPUs (Intel Xeon), summing to 35 min.", "HSE06 single point with band energies, 2 runs (12 atoms, 15 k-points, bands at 6 k-points, spin-polarised, cell with vacuum): 15 to 18 min each on 32 vCPUs (Intel Xeon).", "HSE06 single point with band energies, 2 runs (12 atoms, 30 k-points, bands at 4 k-points, spin-polarised): 9.7 to 14 min each on 16 vCPUs (Intel Xeon).", "PBEsol+U single point, 4 runs (12 atoms, spin-polarised): from 19 s (8 k-points) to 66 s (6 k-points, cell with vacuum) on 4 vCPUs (Intel Xeon), summing to 2.4 min.", "PBEsol+U search for the lowest filling of the orbitals, 2 runs (12 atoms, spin-polarised, light settings): 2.1 min (8 k-points) and 4.7 min (6 k-points, cell with vacuum) on 4 vCPUs (Intel Xeon).", "r²SCAN+rVV10+SOC single point with band energies, 2 runs (12 atoms, 18 k-points, cell with vacuum): 16 min (with a search for the band edges over many further k-points) and 21 min (bands at 13 k-points) on 16 vCPUs (Intel Xeon).", "Together these used 74 vCPU-hours."]}}